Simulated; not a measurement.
{"formula": "Na2SrCeO4", "space_group": "P2/m", "property": "refractive index and optical absorption", "method": {"name": "r²SCAN by independent particles, moved to HSE06's gap, without excitons, local fields, phonons or spin–orbit coupling", "program": "dft", "known_error": "In our tests on 54 crystals with direct gaps over 1.2 eV, it missed the refractive index measured below the gap by 3% on average, while Abbe numbers were about a quarter too high, and absorption near the edge was often only half the measured."}, "notes": ["r²SCAN misplaces the f levels of Ce, so the transitions from or to them are unreliable.", "The onsets share the error of HSE06's gap. In our three tests on gaps that end in an empty f level, HSE06 without spin–orbit coupling lay 0 to 1.1 eV above the measured optical gap.", "Coordinates of k are in the reciprocal axes of the conventional cell.", "The remaining notes are on the crystal's structure and ground state.", "The gap in r²SCAN is typically 20 to 30% too narrow, by our tests."], "caution": "Some of these results are doubtful; see the notes after them.", "structure": {"cell": {"a": 5.868, "b": 3.569, "c": 6.191, "beta": 110.7}, "sites": [["Na", "1a", 0, 0, 0], ["Na", "1f", 0, 0.5, 0.5], ["Sr", "1e", 0.5, 0.5, 0], ["Ce", "1g", 0.5, 0, 0.5], ["O", "2m", 0.2853, 0, 0.7246], ["O", "2n", 0.2779, 0.5, 0.2779]], "relaxed_in": "r²SCAN", "starting_structure": "a calculated one from the Alexandria database"}, "values": {"refractive_index_at_long_wavelengths": 1.84, "electronic_permittivity": 3.39, "refractive_index_at_589_nm": 1.88, "refractive_index_at_589_nm_by_polarisation": {"at 42° from a": 1.78, "along b": 1.89, "at 21° from c": 1.97}, "birefringence_at_long_wavelengths": 0.167, "birefringence_at_589_nm": 0.184, "abbe_number": 29, "onset_of_direct_absorption_at_1_per_μm_eV": 4.4, "onset_above_band_gap_eV": 0.29, "onset_of_direct_absorption_at_10_per_μm_eV": 4.83, "direct_absorption_at_589_nm_per_μm": 0, "efficiency_of_an_ideal_solar_cell_0.5_μm_thick_by_direct_absorption_percent": 0.0}, "ground_state": {"method": "r²SCAN", "program": "dft", "energy_above_hull_meV_per_atom": 30, "magnetic_order": "none"}, "notes_on_the_results": {"notes": ["Every transition is moved up by 1.72 eV, which makes the least direct gap 4.18 eV, as in HSE06. The band gap in HSE06 is 4.11 eV, and without phonons nothing is absorbed between the two.", "The transition across r²SCAN's least direct gap, at the zone-boundary point k = (0.5, 0, 0), is forbidden or nearly so: its Kane energy 2|p|²/m is under 0.01 eV. No transition at that point up to 3.0 eV higher has a mean Kane energy of 1 eV.", "The polarisations' onsets lie close together: their spread, from where one reaches 1 per μm to where all do, is 0.07 eV.", "Up to 11 eV, the mean ε₂, smoothed by 0.1 eV, has peaks of 3.4 at 6.6 eV, 2.7 at 7.2 eV and 3.8 at 9.3 eV.", "Spin–orbit coupling, which is left out, narrows the band gap by 0.07 eV, and may move the onsets by as much."]}, "run_times": {"this_property": ["HSE06 single point with band energies (8 atoms, 80 k-points, bands at 5 k-points): 57 s on 16 vCPUs (Intel Xeon).", "r²SCAN single point with independent-particle optics (8 atoms, 140 k-points, 70-point k-mesh for the optics, 75 bands, k·p interpolation between the k-points): 39 s on 4 vCPUs (AMD EPYC).", "r²SCAN single point with independent-particle optics (8 atoms, 140 k-points, 1 k-point for the optics, 30 empty bands): 13 s on 4 vCPUs (AMD EPYC).", "Together these used 19 vCPU-minutes."]}}